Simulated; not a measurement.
{"material": "amorphous In₀.₆Ga₀.₄O₁.₅ on GaN", "family": "amorphous insulators on GaN and silicon carbide", "design": {"channel": "GaN", "host": "In", "guest": "Ga", "share": 0.4, "nitrogen": 0}, "what": "one cell of amorphous In₀.₆Ga₀.₄O₁.₅", "formula": "Ga19In29O72", "method": "Quenched from the melt with the learned potential PET-MAD, which also gave the vibrations, and relaxed with its cell in r²SCAN (our DFT code). The gap with vibrations is from one snapshot, so its difference from the gap at rest is noisy. A gap is at Γ. It passes over one filled level for every 20 anions, and up to as many empty ones that are spread over fewer than ten atoms. The optical permittivity is from r²SCAN in VASP.", "check_against_measurements": {"summary": "Barriers for holes were compared with 18 photoemission values from three groups, mostly of simple oxides on GaN. A change of insulator within one group's values was 0.63 eV off, against 1.03 eV for predicting no change, but among the metal oxides alone it was hardly better than predicting no change. Barriers for electrons failed the same check (1.6 eV off, no better than no change), and oxynitrides, the interface's own dipole and the other properties are unchecked.", "properties": {"barrier for holes": {"bar": "missed, with an error in a change of 0.63 eV, where 0.5 was allowed and predicting no change gives 1.03", "least_change_taken_as_resolved": "0.65 eV"}}, "failed": {"barrier for electrons": "an error in a change of 1.63 eV, against a bar of 0.50 and 1.60 for predicting no change"}}, "known_limit": "Against 12 measured cases on GaN and SiC, ten of this method's conduction edges were within about 0.8 eV, as often high as low. MgO's was about 3 eV too low, and that of an oxide of Al and Ti 1.5 eV too high. So a change in the barrier for electrons between insulators was no better than predicting none.", "caveats": ["By our own rule, a cell is partly crystallised if its cations' strongest Bragg peak is over half a perfect crystal's. Glassy ones have 0.15 to 0.4 of it, and some lie between.", "The hybrid's gaps of these glasses can miss those of real films by about 2 eV either way. Silica's is 9.9 eV against a measured 8.9 (Afanas'ev and Stesmans, 2000), and MgO's barriers on GaN are 2.3 eV for holes and 0.1 for electrons, against a measured 1.2 and 2.8 (Supardan and colleagues, 2019)."], "quench_ps": 14.4, "partly_crystallised": false, "density_g_cm3": 6.235, "optical_permittivity_zz": 4.124, "gap_ev": {"r2scan": 1.696, "hse06": 2.69, "dielectric_dependent_pbe0": 3.345, "dielectric_dependent_pbe0_with_vibrations": 3.197}, "cations": {"Ga": {"anions_around": 4.421, "median_bond_angstrom": 1.871}, "In": {"anions_around": 5.655, "median_bond_angstrom": 2.164}}, "largest_force_left_ev_angstrom": 0.044, "structure_from_learned_potential": {"lattice_angstrom": [[11.545, 0.0, 0.0], [0.0, 11.545, 0.0], [0.0, 0.0, 11.545]], "sites_fractional": [["O", 0.5853, 0.067, 0.6216], ["Ga", 0.1521, 0.8008, 0.2463], ["O", 0.8489, 0.5297, 0.5087], ["O", 0.3233, 0.1394, 0.2946], ["Ga", 0.1351, 0.182, 0.5838], ["O", 0.2878, 0.8556, 0.3056], ["Ga", 0.277, 0.3712, 0.0814], ["In", 0.1595, 0.481, 0.8609], ["O", 0.7064, 0.1218, 0.3669], ["Ga", 0.1908, 0.0111, 0.0659], ["O", 0.9999, 0.4076, 0.8623], ["O", 0.6334, 0.8279, 0.1608], ["O", 0.0399, 0.8474, 0.3428], ["In", 0.974, 0.7911, 0.9854], ["O", 0.8101, 0.3981, 0.7613], ["O", 0.1714, 0.8436, 0.658], ["O", 0.4075, 0.2717, 0.1071], ["O", 0.194, 0.0781, 0.9232], ["In", 0.2089, 0.4622, 0.5624], ["In", 0.8836, 0.0346, 0.7963], ["O", 0.9825, 0.2195, 0.3719], ["O", 0.7769, 0.3177, 0.2887], ["O", 0.8346, 0.9671, 0.2268], ["O", 0.3814, 0.988, 0.5209], ["O", 0.4454, 0.6464, 0.2993], ["Ga", 0.9344, 0.2929, 0.7469], ["In", 0.6398, 0.5928, 0.565], ["O", 0.7909, 0.8363, 0.9743], ["Ga", 0.7217, 0.1783, 0.0303], ["Ga", 0.5563, 0.5331, 0.2546], ["O", 0.2773, 0.6486, 0.568], ["In", 0.3397, 0.7514, 0.7079], ["O", 0.7304, 0.7278, 0.6278], ["Ga", 0.3143, 0.9987, 0.3797], ["In", 0.234, 0.6976, 0.0206], ["O", 0.8137, 0.7409, 0.3733], ["O", 0.1076, 0.1213, 0.1467], ["In", 0.0886, 0.5006, 0.246], ["O", 0.5363, 0.3736, 0.2694], ["In", 0.7228, 0.7649, 0.8053], ["O", 0.6722, 0.3258, 0.0349], ["O", 0.072, 0.5633, 0.6722], ["O", 0.6282, 0.0756, 0.1243], ["In", 0.0378, 0.2392, 0.0122], ["O", 0.5983, 0.4876, 0.6959], ["In", 0.3279, 0.2154, 0.8541], ["O", 0.02, 0.3804, 0.1257], ["In", 0.436, 0.4508, 0.7532], ["O", 0.7514, 0.9295, 0.733], ["In", 0.0399, 0.7333, 0.7374], ["In", 0.0606, 0.9227, 0.5183], ["O", 0.8822, 0.9626, 0.5065], ["O", 0.9666, 0.7547, 0.564], ["O", 0.404, 0.7466, 0.0462], ["O", 0.2017, 0.3038, 0.9567], ["In", 0.1716, 0.9841, 0.775], ["In", 0.7508, 0.0843, 0.5429], ["O", 0.4811, 0.9684, 0.2928], ["O", 0.8831, 0.6691, 0.8236], ["O", 0.4411, 0.0763, 0.8747], ["O", 0.3709, 0.4699, 0.4669], ["O", 0.1307, 0.8604, 0.0891], ["Ga", 0.9916, 0.5962, 0.5357], ["In", 0.4457, 0.8075, 0.2113], ["O", 0.6741, 0.9018, 0.4656], ["O", 0.0175, 0.3021, 0.6078], ["O", 0.087, 0.5109, 0.4356], ["In", 0.149, 0.1979, 0.3113], ["In", 0.5257, 0.8871, 0.556], ["O", 0.4338, 0.3624, 0.9096], ["Ga", 0.6405, 0.2862, 0.3751], ["In", 0.5936, 0.0132, 0.7934], ["Ga", 0.5221, 0.3699, 0.043], ["O", 0.4997, 0.2313, 0.441], ["O", 0.5042, 0.5238, 0.085], ["O", 0.6442, 0.5297, 0.4032], ["O", 0.0048, 0.8969, 0.8398], ["O", 0.7294, 0.0642, 0.9222], ["O", 0.8323, 0.529, 0.0092], ["O", 0.283, 0.8486, 0.8662], ["Ga", 0.8731, 0.5101, 0.859], ["In", 0.8342, 0.408, 0.1408], ["O", 0.2654, 0.1475, 0.6898], ["Ga", 0.8101, 0.8179, 0.5217], ["In", 0.8999, 0.3614, 0.4501], ["O", 0.171, 0.6533, 0.1951], ["O", 0.8038, 0.174, 0.695], ["O", 0.3936, 0.6161, 0.8298], ["In", 0.8608, 0.1459, 0.2647], ["O", 0.485, 0.8599, 0.7256], ["O", 0.7061, 0.57, 0.2046], ["O", 0.1642, 0.0514, 0.4388], ["O", 0.9693, 0.1795, 0.8577], ["O", 0.4928, 0.2746, 0.705], ["O", 0.5607, 0.8926, 0.9343], ["O", 0.2213, 0.2793, 0.4798], ["O", 0.2307, 0.369, 0.2397], ["Ga", 0.7897, 0.5822, 0.3501], ["Ga", 0.4853, 0.6323, 0.9627], ["Ga", 0.9002, 0.828, 0.2692], ["In", 0.4252, 0.1555, 0.5867], ["O", 0.2532, 0.5151, 0.0152], ["O", 0.912, 0.4997, 0.289], ["O", 0.3502, 0.977, 0.0839], ["O", 0.051, 0.0576, 0.6541], ["O", 0.1014, 0.6683, 0.9047], ["O", 0.2622, 0.4102, 0.7287], ["O", 0.8659, 0.2035, 0.093], ["Ga", 0.4039, 0.9267, 0.9351], ["Ga", 0.3881, 0.628, 0.4527], ["O", 0.6355, 0.6569, 0.9212], ["O", 0.914, 0.7316, 0.1436], ["Ga", 0.6751, 0.9348, 0.0354], ["In", 0.3758, 0.3289, 0.3552], ["In", 0.4492, 0.1055, 0.1662], ["In", 0.6626, 0.9584, 0.2956], ["In", 0.7433, 0.6788, 0.0706], ["In", 0.6695, 0.3167, 0.6822], ["O", 0.7324, 0.2976, 0.5127], ["O", 0.4985, 0.7069, 0.5354]]}, "structure_after_r2scan": {"lattice_angstrom": [[11.501, 0.175, 0.29], [0.175, 11.505, 0.028], [0.29, 0.028, 11.697]], "sites_fractional": [["O", 0.5862, 0.0683, 0.6223], ["Ga", 0.1614, 0.7933, 0.2531], ["O", 0.8411, 0.5367, 0.5062], ["O", 0.3231, 0.1372, 0.2993], ["Ga", 0.141, 0.1644, 0.592], ["O", 0.2902, 0.8524, 0.313], ["Ga", 0.2711, 0.3508, 0.0865], ["In", 0.1525, 0.4697, 0.8841], ["O", 0.7141, 0.1259, 0.3589], ["Ga", 0.1732, 0.0078, 0.0859], ["O", 0.9965, 0.408, 0.8519], ["O", 0.6372, 0.8293, 0.159], ["O", 0.0415, 0.8459, 0.3446], ["In", 0.984, 0.8031, 0.9896], ["O", 0.8039, 0.4018, 0.7544], ["O", 0.1795, 0.8349, 0.6647], ["O", 0.4163, 0.2753, 0.0953], ["O", 0.1242, 0.0602, 0.9502], ["In", 0.1835, 0.4287, 0.5736], ["In", 0.8816, 0.0372, 0.7885], ["O", 0.976, 0.2212, 0.381], ["O", 0.7794, 0.3205, 0.2799], ["O", 0.8428, 0.9669, 0.2225], ["O", 0.3886, 0.9831, 0.522], ["O", 0.4391, 0.6335, 0.3037], ["Ga", 0.9306, 0.2941, 0.7423], ["In", 0.6555, 0.5955, 0.5557], ["O", 0.7939, 0.8382, 0.9687], ["Ga", 0.7245, 0.1786, 0.0283], ["Ga", 0.5559, 0.5277, 0.2504], ["O", 0.3473, 0.6222, 0.6282], ["In", 0.3455, 0.7667, 0.7336], ["O", 0.7225, 0.7412, 0.6196], ["Ga", 0.3254, 0.9941, 0.383], ["In", 0.2403, 0.6823, 0.0269], ["O", 0.8183, 0.7433, 0.3699], ["O", 0.0874, 0.113, 0.1777], ["In", 0.0889, 0.4914, 0.2411], ["O", 0.5329, 0.371, 0.2719], ["In", 0.728, 0.7666, 0.7981], ["O", 0.6752, 0.3282, 0.0302], ["O", 0.0762, 0.5632, 0.6529], ["O", 0.6293, 0.0771, 0.125], ["In", 0.0373, 0.222, 0.0036], ["O", 0.5914, 0.4955, 0.6836], ["In", 0.3474, 0.2461, 0.8274], ["O", 0.0242, 0.3737, 0.114], ["In", 0.4211, 0.4899, 0.7424], ["O", 0.7537, 0.9322, 0.7325], ["In", 0.0454, 0.7247, 0.7365], ["In", 0.0623, 0.9159, 0.5237], ["O", 0.8872, 0.9674, 0.5072], ["O", 0.9683, 0.7544, 0.5623], ["O", 0.3995, 0.7527, 0.063], ["O", 0.2101, 0.2853, 0.9577], ["In", 0.163, 0.9867, 0.7877], ["In", 0.7515, 0.0931, 0.5348], ["O", 0.4811, 0.9663, 0.2889], ["O", 0.8822, 0.6612, 0.804], ["O", 0.4368, 0.0916, 0.8687], ["O", 0.3354, 0.4754, 0.463], ["O", 0.1345, 0.8511, 0.0998], ["Ga", 0.9859, 0.5945, 0.529], ["In", 0.4545, 0.7966, 0.2245], ["O", 0.6816, 0.9145, 0.4586], ["O", 0.0416, 0.2971, 0.6214], ["O", 0.0708, 0.4878, 0.4322], ["In", 0.1475, 0.1919, 0.327], ["In", 0.5376, 0.8827, 0.5587], ["O", 0.4522, 0.3836, 0.8902], ["Ga", 0.64, 0.2848, 0.3691], ["In", 0.593, 0.0158, 0.7926], ["Ga", 0.5241, 0.3786, 0.0254], ["O", 0.4982, 0.2263, 0.4346], ["O", 0.5071, 0.5266, 0.0856], ["O", 0.6473, 0.5237, 0.3961], ["O", 0.0004, 0.8878, 0.8341], ["O", 0.7252, 0.0665, 0.9191], ["O", 0.8335, 0.5302, 0.0026], ["O", 0.2841, 0.8752, 0.8725], ["Ga", 0.8665, 0.5088, 0.851], ["In", 0.8368, 0.4065, 0.13], ["O", 0.2622, 0.1367, 0.6987], ["Ga", 0.8136, 0.825, 0.5152], ["In", 0.8843, 0.3742, 0.4255], ["O", 0.1739, 0.6448, 0.2033], ["O", 0.8002, 0.1797, 0.686], ["O", 0.3799, 0.6328, 0.8649], ["In", 0.8789, 0.1427, 0.258], ["O", 0.5027, 0.8534, 0.7291], ["O", 0.7022, 0.5774, 0.1971], ["O", 0.1679, 0.0469, 0.4536], ["O", 0.9499, 0.1844, 0.8555], ["O", 0.4787, 0.2851, 0.6878], ["O", 0.5516, 0.9052, 0.9418], ["O", 0.2336, 0.264, 0.4886], ["O", 0.2252, 0.3536, 0.2442], ["Ga", 0.7825, 0.5927, 0.3333], ["Ga", 0.4911, 0.6439, 0.9743], ["Ga", 0.9091, 0.8277, 0.2646], ["In", 0.425, 0.152, 0.5817], ["O", 0.2413, 0.4987, 0.0318], ["O", 0.9083, 0.5039, 0.2771], ["O", 0.3352, 0.0026, 0.0843], ["O", 0.0462, 0.0471, 0.6626], ["O", 0.1077, 0.6666, 0.9085], ["O", 0.2586, 0.4068, 0.7432], ["O", 0.8665, 0.1993, 0.0886], ["Ga", 0.3973, 0.9511, 0.9436], ["Ga", 0.4029, 0.6164, 0.4695], ["O", 0.6388, 0.6649, 0.9197], ["O", 0.9164, 0.7316, 0.1391], ["Ga", 0.6726, 0.9368, 0.0307], ["In", 0.3712, 0.3299, 0.3601], ["In", 0.4483, 0.1099, 0.1662], ["In", 0.6654, 0.9654, 0.2896], ["In", 0.7484, 0.6846, 0.0643], ["In", 0.6616, 0.3229, 0.6788], ["O", 0.7251, 0.3014, 0.5059], ["O", 0.5194, 0.7148, 0.4967]]}, "run_times": ["r²SCAN and HSE06 on the channel's crystal in our DFT code (4 atoms): 11 s on 16 vCPUs (Intel Xeon).", "melt, quench and vibrations of the glass with PET-MAD, 6 runs (120 atoms): 2,836 to 3,031 s each on 4 vCPUs (AMD EPYC).", "r²SCAN relaxation of the glass in our DFT code, 6 runs (120 atoms): 208 to 765 s each on 16 vCPUs (Intel Xeon).", "levels of the glass in our DFT code, once with HSE06 and twice with dielectric-dependent PBE0, 6 runs (120 atoms): 506 to 1,258 s each on 16 vCPUs (Intel Xeon).", "melt and quench of the insulator on the channel with PET-MAD, 10 runs (302 atoms): 1,080 to 1,969 s each on 16 vCPUs (AMD EPYC).", "r²SCAN relaxation of the stack in our DFT code, 10 runs (392 atoms): 511 to 1,556 s each on 16 vCPUs (Intel Xeon)."]}